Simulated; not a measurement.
{"formula": "V4Mo3Pt", "space_group": "P4/mmm", "property": "Bader charges", "method": {"name": "r²SCAN, with Bader's analysis of the density", "program": "our DFT code", "known_error": "In our tests on over 100 crystals, our DFT code's and VASP's mean charges of an element differed by 0.01 e in the median, and by about 0.3 e at most, in perchlorates, where our DFT code's match a calculation with all the electrons."}, "notes": ["Sites are numbered by element in the order of the structure's list, and are given only where an element's atoms differ by 0.05 e or more.", "A Bader charge is not an oxidation state: in a salt it's usually smaller, and in an alloy it also counts how the atoms share the space.", "Our own script averages the atoms' charges, and gives any maximum of the density on a bond between two like atoms of a non-metal or metalloid to those atoms.", "Electrons between the atoms, as in an electride, count as an atom's unless the density has a maximum there.", "The values leave out spin–orbit coupling."], "values": {"mean_charges_e": {"V": 0.84, "Mo": -0.49, "Pt": -1.87}, "charges_of_unlike_sites_e": {"Mo1": -0.62, "Mo2": -0.28, "Mo3": -0.56}, "mean_basin_volumes_Å3": {"V": 10.2, "Mo": 17.2, "Pt": 21.4}}, "structure": {"cell": {"a": 4.315, "c": 6.112}, "sites": [["V", "4i", 0, 0.5, 0.2423], ["Mo", "1a", 0, 0, 0], ["Mo", "1b", 0, 0, 0.5], ["Mo", "1c", 0.5, 0.5, 0], ["Pt", "1d", 0.5, 0.5, 0.5]], "relaxed_in": "r²SCAN", "starting_structure": "a calculated one from the Alexandria database"}, "ground_state": {"method": "r²SCAN", "program": "our DFT code", "energy_above_hull_meV_per_atom": 33, "magnetic_order": "none"}, "run_times": {"this_property": ["Our DFT code, r²SCAN single point with Bader charges (8 atoms, 768 k-points): 30 s on 4 vCPUs (AMD EPYC)."]}}